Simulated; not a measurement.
{"formula": "Rb5Au2OCl", "space_group": "Immm", "property": "band gap", "method": {"name": "HSE06, without phonons or spin–orbit coupling, but for the values that name the coupling", "program": "dft", "known_error": "In our tests on 150 semiconductors to which it gave 1 to 4 eV, HSE06 missed the measured gap by 0.3 eV on average, and was up to about 1 eV too narrow in ionic ones."}, "notes": ["HSE06's band edges were sought on its k-mesh, at points where the ground state's bands lie at or near their edges, and where its own levels pointed to a narrower gap. So a place that symmetry doesn't fix is usually taken from those bands, and is only rough.", "The change that spin–orbit coupling makes to the gap is from HSE06 made self-consistent with it.", "Coordinates of k are in the reciprocal axes of the conventional cell."], "structure": {"cell": {"a": 5.257, "b": 7.44, "c": 16.371}, "sites": [["Rb", "2a", 0, 0, 0], ["Rb", "8l", 0, 0.2482, 0.3827], ["Au", "4i", 0, 0, 0.2064], ["O", "2b", 0, 0.5, 0.5], ["Cl", "2d", 0.5, 0, 0.5]], "relaxed_in": "r²SCAN+rVV10", "starting_structure": "a calculated one from the Alexandria database"}, "values": {"band_gap_eV": 1.88, "gap_type": "direct", "valence_top_at": "near k = (0, 0.24, 1)", "conduction_bottom_at": "near k = (0, 0.24, 1)", "least_direct_gap_eV": 1.88, "band_gap_with_spin_orbit_eV": 1.83, "least_direct_gap_with_spin_orbit_eV": 1.83}, "ground_state": {"method": "r²SCAN+rVV10", "program": "dft", "energy_above_hull_meV_per_atom": 84, "band_gap_eV": 1.0, "band_gap_with_spin_orbit_eV": 0.95, "magnetic_order": "none"}, "notes_on_the_results": {"notes": ["The valence bands are as high at the zone-boundary point k = (0, 0.5, 0.5), to within 0.01 eV."]}, "run_times": {"this_property": ["HSE06 single point with band energies, 2 runs (9 atoms, bands at 3 k-points): 18 s (15 k-points) and 34 s (48 k-points) on 16 vCPUs (Intel Xeon).", "HSE06+SOC single point with band energies (9 atoms, 15 k-points, bands at 3 k-points): 62 s on 16 vCPUs (AMD EPYC).", "Together these used 30 vCPU-minutes."]}}